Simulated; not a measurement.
{"material": "amorphous Ge₃₅Sn₁₂S₅₃", "nominal_atomic_percent": {"Ge": 35.0, "S": 53.0, "Sn": 12.0}, "how_its_cells_were_made": "A learned potential (a NEP) cooled 6 melts of about 100 atoms (starting temperature 1200 K) at 0.7 K/ps, under 0.3 GPa, and another, PET-MAD, annealed them. VASP, in r²SCAN+rVV10 without spin, then relaxed each glass's atoms and volume at 0 K. The melts were cooled under a load, which was chosen to bring six trial glasses near their measured densities. So fast a quench leaves more disorder than a real glass has, and the composition may really crystallise or unmix.", "cell": "Number 4 of 6. One cell's values scatter about the glass's.", "atoms_in_the_cell": {"Ge": 35, "S": 53, "Sn": 12}, "structure": {"method": "A learned potential's quench, last relaxed in r²SCAN+rVV10 by our DFT code.", "cubic_cell_side_angstrom": 13.619, "positions_angstrom": {"Ge": [[11.48, 5.31, 13.43], [1.63, 13.08, 7.56], [8.14, 9.6, 8.61], [3.71, 6.06, 8.43], [12.66, 6.5, 10.43], [5.64, 5.56, 2.21], [11.25, 6.57, 1.99], [4.94, 2.49, 0.19], [1.16, 4.46, 12.43], [11.02, 0.83, 0.88], [11.62, 9.84, 8.39], [11.53, 11.53, 3.76], [0.01, 2.94, 4.03], [3.29, 13.15, 10.58], [9.64, 12.78, 9.36], [7.06, 7.47, 11.1], [1.33, 10.65, 7.23], [5.06, 9.14, 2.76], [13.41, 8.23, 8.89], [13.54, 0.7, 6.19], [2.27, 9.07, 5.5], [7.29, 1.66, 0.37], [9.81, 1.26, 8.03], [13.34, 12.2, 0.66], [5.96, 6.9, 7.66], [6.1, 12.41, 2.68], [12.38, 8.01, 5.17], [4.08, 5.67, 11.26], [8.51, 1.22, 11.88], [2.55, 1.44, 0.28], [7.22, 5.15, 0.3], [2.47, 6.76, 6.35], [8.94, 8.95, 2.16], [11.06, 0.77, 5.97], [1.03, 6.59, 2.85]], "S": [[8.6, 3.5, 0.98], [0.39, 4.73, 10.31], [4.65, 1.29, 10.26], [9.92, 8.54, 7.7], [13.42, 4.19, 0.53], [11.69, 2.33, 8.69], [3.51, 0.5, 6.95], [3.17, 12.95, 12.79], [11.76, 8.77, 1.79], [11.18, 11.99, 1.31], [0.66, 8.83, 3.94], [6.65, 1.57, 5.48], [12.68, 7.24, 12.53], [7.82, 13.0, 10.75], [9.99, 13.16, 4.46], [10.63, 0.6, 12.17], [11.26, 11.31, 10.04], [4.31, 11.47, 9.64], [7.34, 6.15, 9.36], [8.76, 4.28, 6.78], [0.66, 2.84, 6.31], [1.39, 11.36, 1.9], [9.16, 6.64, 2.74], [0.14, 6.96, 6.99], [12.48, 5.93, 3.85], [7.82, 13.5, 1.61], [8.1, 9.46, 10.83], [6.19, 5.16, 4.37], [2.23, 5.49, 4.56], [4.36, 0.25, 2.81], [12.72, 10.85, 6.67], [5.22, 10.7, 1.2], [5.79, 4.18, 12.45], [1.6, 9.47, 9.17], [2.48, 6.17, 12.85], [4.15, 7.3, 1.97], [2.2, 2.59, 11.9], [13.55, 10.88, 12.51], [1.22, 13.52, 9.73], [4.29, 3.79, 2.01], [0.25, 0.52, 3.94], [8.35, 6.76, 12.84], [8.51, 11.64, 7.77], [11.24, 2.75, 4.84], [9.71, 10.03, 4.12], [6.94, 8.75, 3.81], [13.39, 0.75, 0.43], [8.59, 3.09, 10.66], [3.97, 10.18, 4.49], [10.71, 5.79, 9.75], [4.98, 7.78, 11.71], [4.62, 4.04, 7.57], [6.18, 9.22, 7.69]], "Sn": [[7.94, 6.64, 5.8], [7.51, 11.18, 4.93], [2.81, 2.55, 8.7], [11.52, 4.38, 7.05], [11.12, 3.46, 11.04], [8.28, 3.18, 4.33], [2.52, 10.42, 13.35], [4.46, 2.91, 5.02], [7.28, 2.53, 8.06], [11.24, 9.5, 12.98], [5.79, 13.28, 8.5], [2.51, 12.62, 4.05]]}}, "density": {"method": "The volume that VASP's r²SCAN+rVV10 gave after the learned potential's quench.", "known_error": "It was about 4% under the measured density in 32 chalcogenide glasses and films.", "g_per_cm3": 3.72}, "thermal_conductivity": {"method": "Calculated by the harmonic theory of Allen and Feldman, in r²SCAN+rVV10 without spin, by our plane-wave PAW DFT code. That relaxed the cell's atoms again at its volume, to 0.003 eV/Å, and found its force constants by perturbation theory, at 300 eV and Γ. They were interpolated to 4×4×4 wavevectors, with the long-ranged forces of the Born charges. A mode's diffusivity sums its couplings to the others by the heat flux, and we gave that sum's delta function a Gaussian's standard deviation of 0.54 meV, which is four spacings of the lower half of the modes. The modes have Bose–Einstein statistics, and the structure is frozen at every temperature. Anharmonicity, the long free paths of sound waves, any electrons' heat and a film's interfaces are left out.", "known_error": "It usually reads low, and it failed its check on changes. For about 35 chalcogenide glasses and films at room temperature, it gave a median of about 0.75 of the measured value, and 0.6 to 1.15 for eight in ten. Most bulk selenides read about 0.7, as did Ge₂Sb₂Te₅, the best-measured film, while one laboratory's films and two Te-rich glasses mostly read high. It followed the changes among bulk Ge–Ga–Se glasses, but among like tellurides it did worse than assuming none. Other temperatures are unchecked, and many such glasses soften or crystallise below 600 K.", "at_300_k_w_per_m_k": 0.23, "along_x_y_and_z_at_300_k_w_per_m_k": [0.234, 0.243, 0.214], "by_temperature_w_per_m_k": {"100 K": 0.186, "150 K": 0.209, "200 K": 0.22, "250 K": 0.226, "300 K": 0.23, "400 K": 0.234, "500 K": 0.236, "600 K": 0.237}}, "dielectric_response": {"method": "Perturbation theory in r²SCAN+rVV10 by our DFT code, on one shifted k-point, with the ions' part from the harmonic modes at Γ. One soft mode can dominate that part in a cell.", "known_error": "These weren't checked against measurements, and defect levels in a quenched cell's gap can inflate them. In 99 chalcogenide cells the electronic constant was a median 6% above that of a method in VASP, and the static one 9%.", "electronic_dielectric_constant": 8.21, "static_dielectric_constant": 18.3, "mean_born_charges_e": {"Ge": 2.2, "S": -2.14, "Sn": 3.04}}, "run_times": ["r²SCAN+rVV10 relaxation, perturbation theory with a field and Allen–Feldman sums in our DFT code (100 atoms): 566 s on 16 vCPUs (AMD EPYC)."]}